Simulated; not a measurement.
{"formula": "Mg2Ni3Si", "space_group": "P6_3/mmc", "property": "optical response and colour of a metal", "method": {"name": "r²SCAN", "program": "dft", "known_error": "In our tests on 21 metals, its reflectance near 633 nm missed the measured one by 4 percentage points in the median, but by 19 to 28 in copper, TiN and AuAl₂, and in an earlier test by 38 in VN."}, "notes": ["The spectrum is that of independent particles, without local fields or spin–orbit coupling. The free electrons' damping isn't calculated, but taken as 0.1 eV. The transitions between bands are smeared by 0.1 eV, and their lifetimes, which would smooth peaks and dips, are left out.", "A reflectance is a flat surface's at normal incidence, and the colour is that of its mirror reflection in daylight. They and ε are means over polarisations. The film is free-standing and has that mean ε, and the sunlight is AM1.5G. The sphere is far smaller than the wavelength, and a value for a range is a mean over photon energy.", "The lowest plasmon is taken as the first energy at which ε₁ rises through zero with an ε₂ under 2, or under 5 if that zero is sharp. The strongest peak of energy loss can lie far higher. Over 8 eV ε₁ often grazes zero, so the plasmon can be many eV wide, and another zero could have counted. Its energy hasn't been tested against measurement."], "values": {"unscreened_plasma_energy_of_free_electrons_eV": 3.71, "least_unscreened_plasma_energy_over_polarisations_eV": 2.97, "polarisation_of_plasmon_and_onset": "along c", "lowest_plasmon_eV": 17.13, "interband_onset_eV": null, "reflectance_percent": {"450 nm": 47, "550 nm": 55, "633 nm": 61, "650 nm": 61}, "permittivity_at_633_nm": {"ε1": -8.7, "ε2": 16}, "interband_ε2": {"0.5 eV": 122, "0.75 eV": 72, "1 eV": 47, "1.25 eV": 32, "1.5 eV": 22, "2 eV": 16, "3 eV": 10, "5 eV": 7.2}, "plasmonic_quality_−ε1/ε2_at_633_nm": 0.52, "colour_CIELAB": {"L*": 79, "a*": 2, "b*": 8, "C*": 9}, "sunlight_absorbed_by_an_opaque_piece_percent": 36, "daylight_through_a_10_nm_film_percent": 33, "width_of_hyperbolic_range_eV": 0.0, "absorption_of_a_small_sphere_in_water_um2_per_um3": {"400 to 700 nm": 20, "700 to 1350 nm": 4.6}, "mean_interband_ε2_from_800_to_2500_nm": 54}, "structure": {"cell": {"a": 4.919, "c": 7.381}, "sites": [["Mg", "4f", "1/3", "2/3", 0.0632], ["Ni", "6h", 0.831, 0.662, 0.25], ["Si", "2a", 0, 0, 0]], "relaxed_in": "r²SCAN", "starting_structure": "a calculated one from the Alexandria database"}, "ground_state": {"method": "r²SCAN", "program": "dft", "energy_above_hull_meV_per_atom": 11, "magnetic_order": "none"}, "notes_on_the_results": {"notes": ["The free electrons' plasma energy is 3.71 eV (3.0 across c and 4.9 along c). The plasmon is given for light polarised along c, where the crystal conducts best. With the transitions between bands, the lowest plasmon lies at 17.13 eV, where that polarisation's ε₁ rises through zero and ε₂, with the free electrons' part, is 0.61.", "For light polarised along c, the ε₂ of the transitions between bands is already over 1 at 0.3 eV, the lowest energy that is looked at, so no onset is given. A clear window, in which it stays under 1 just above the plasmon, is looked for only where the plasmon lies under 5 eV.", "At 633 nm, by axis, ε is −5.4 + 12i across c and −15 + 26i along c. Depending on the polarisation, it reflects 56% across c and 70% along c, a contrast of 14 points.", "The absorption of a small sphere of it in water has no strong, clear peak between 0.5 and 5 eV, but rises to 72 μm² per μm³ by 5 eV. The sphere's plasmon needs ε₁ near −3.5 and a small ε₂.", "From 2.42 eV to 4.26 eV, ε₁ is negative for one polarisation and positive for another. But to count as hyperbolic it has to be larger in size than ε₂ in both, and no such range is 0.05 eV wide. Within that stretch it comes nearest at 3.00 eV, where ε is 3.1 + 11i across c and −7.7 + 9.2i along c.", "The remaining notes are on the crystal's structure and ground state.", "The crystal lies 11 meV per atom above another structure of this formula, one from the Materials Project in space group R-3m."]}, "run_times": {"this_property": ["r²SCAN single point with independent-particle optics (12 atoms, 486 k-points, 159 bands, k·p interpolation between the k-points): 2.0 min on 4 vCPUs (Intel Xeon)."]}}